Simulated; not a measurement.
{"formula": "Ca4Al6O12Te", "space_group": "I-43m", "property": "effective masses", "method": {"name": "r²SCAN without spin–orbit coupling or phonons, as the bare bands' conductivity masses, averaged over each edge's carriers at 300 K", "program": "The DFT code and BoltzTraP2 26.3.1"}, "notes": ["The distance to the next band is the least at one k-point, among the states within 0.1 eV of the edge.", "Spin–orbit coupling on its heavy atoms can change the masses markedly.", "The remaining notes are on the crystal's structure and ground state.", "The gap in r²SCAN is typically 20 to 30% too narrow, by our tests.", "With spin–orbit coupling a gap in r²SCAN is usually too narrow, so it needn't be nearer the real one than the gap without."], "caution": "Some of these results are doubtful; see the notes after them.", "structure": {"cell": {"a": 9.16}, "sites": [["Ca", "8c", 0.1968, 0.1968, 0.1968], ["Al", "12d", 0.25, 0.5, 0], ["O", "24g", 0.1504, 0.1504, 0.4372], ["Te", "2a", 0, 0, 0]], "relaxed_in": "r²SCAN", "starting_structure": "a calculated one from the Materials Project"}, "values": {"electron_mass_mₑ": 0.4, "electron_density_of_states_mass_mₑ": 0.4, "effective_density_of_conduction_states_at_300_K_per_cm3": 6.3e+18, "conduction_bottom_at": "Γ", "distance_to_the_next_conduction_band_eV": 1.57, "hole_mass_mₑ": 18, "hole_density_of_states_mass_mₑ": 28, "effective_density_of_valence_states_at_300_K_per_cm3": 3.7e+21, "valence_top_at": "N", "distance_to_the_next_valence_band_eV": 0.0}, "ground_state": {"method": "r²SCAN", "program": "dft", "energy_above_hull_meV_per_atom": 0, "magnetic_order": "none"}, "notes_on_the_results": {"notes": ["The valence band comes within 0.02 eV of its top at Γ too."], "on_the_method": {"known_error": "We have no test on bands as narrow as its holes', whose masses depend strongly on the functional, and whose real carriers often hop as small polarons, while in our tests the electrons' masses of 12 semiconductors were 8% off HSE06's."}}, "run_times": {"this_property": ["r²SCAN single point with band energies, 2 runs (23 atoms, 3×3×3 k-mesh): 4 s (bands at 1 k-point) and 23 s (bands at 16 k-points) on 4 vCPUs.", "r²SCAN single point with band energies, 4 runs (23 atoms, 3×3×3 k-mesh): from 9 s (bands at 24 k-points) to 74 s (bands at 320 k-points) on 16 vCPUs, summing to 2.5 min.", "BoltzTraP2, band interpolation and Boltzmann transport (23 atoms, 4 bands, 86 irreducible k-points): 3 s on 4 vCPUs (AMD EPYC).", "Together these used 41 vCPU-minutes."]}}